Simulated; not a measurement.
{"molecule": "VCl3(OEt)", "what": "The cross section and rate for the ionisation of trichloro(ethoxo)vanadium by electrons, with its polarisability, in the gas", "formula": "C2H5Cl3OV", "ligands": {"OEt": "ethoxo"}, "about": "Each species is calculated as one molecule in vacuum, in its lowest form found. Molecules are chosen to fill series, and some have never been made.", "series": ["The ions of MCl3(OEt), in the gas", "The ions of VCl3X, in the gas"], "method": {"structure": "The lowest form found of the neutral, a doublet, from starts that the learned potential OrbMol-v2 proposed. It was relaxed in ωB97X-D3(BJ), in PySCF.", "cross_section": "The binary-encounter-Bethe (BEB) model of Kim and Rudd (Phys. Rev. A 50, 3954), a formula with no fitted constant, on the binding and kinetic energies of Hartree–Fock orbitals from PySCF 2.15.1. Those are in def2-TZVP. The level with the largest share (39%) of the orbital that ωB97X-D3(BJ)'s ion lacks is moved to ωB97M-V's vertical ionisation energy, as is any that lies above that, and the others keep Hartree–Fock's energies, which are often too deep. The rates depend strongly on those levels, so they're rougher than the peak. It's the total over all the ions that a collision gives, but leaves out excitation followed by autoionisation. Orbitals of like energies are listed together. Atoms beyond Ne have that basis uncontracted, and SBKJC core potentials, after Huo and Kim (Chem. Phys. Lett. 319, 576). Ionisation from those cores is left out.", "on_G₀W₀'s_levels": "The same sum, on ωB97X-D3(BJ)'s orbitals in that basis, with their binding energies from PySCF's G₀W₀ (density-fitted, by analytic continuation), and with no level moved. Each estimates a band of the photoelectron spectrum, without spin–orbit coupling, though beyond about 20 eV a real band often breaks up into satellites. Levels that DFT puts deeper than 40 eV only keep DFT's energies, and are marked so. A level's make-up is Löwdin's, in the free atoms' orbitals. Each spin has levels of its own, which only roughly stand for the ion's multiplets.", "dipole_and_polarisability": "ωB97M-V without its VV10 term, in PySCF, with all electrons in x2c-TZVPPall and diffuse functions. The polarisability is the electronic part alone, from the dipole in small static fields."}, "checks_against_measurements": ["On 1 measured peak cross section of a transition metal's compound, BEB on Hartree–Fock's levels is off by 0.30 Å² (2.0%), but that is too few to judge. BEB on G₀W₀'s levels is off by 9.7%.", "The rates, and the cross sections away from the peak, aren't checked.", "On 23 measured first photoelectron bands of transition metals' compounds (mostly closed shells), G₀W₀ is off by a mean of 0.25 eV (2.6%) and at most 0.7 eV, which passes the limit of 5% that was set beforehand. Their deeper levels aren't checked.", "On 16 measured polarisabilities (of hydrides, halides, three metallocenes and OsO4), ωB97M-V is off by a mean of 0.31 Å³ (3.6%), which passes the limit of 6% that was set beforehand, as do its trends. It had no case like this one, so this counts as unchecked."], "doubts": ["Some of these results are doubtful; see the notes after them."], "vertical_ionisation_energy_eV": {"ωB97M-V": 9.17, "PBE0-D3(BJ)": 8.87, "r²SCAN-D4": 8.26, "B2GP-PLYP-D3(BJ)": 7.87, "CCSD(T)": 8.45}, "Hartree–Fock_orbitals_[binding_eV,kinetic_eV,electrons]": [[12.3, 24.9, 2], [12.5, 28.9, 2], [12.5, 38.8, 1, "moved to the ionisation energy"], [12.8, 26.6, 1], [12.9, 33.9, 1], [13.5, 26.4, 2], [13.5, 32.7, 2], [13.6, 36.1, 1], [13.8, 27.4, 2], [14.0, 33.2, 1], [14.2, 37.0, 2], [14.3, 33.4, 1], [14.6, 35.5, 1], [14.8, 39.1, 1], [15.0, 27.3, 2], [15.2, 32.3, 2], [15.5, 38.6, 2], [16.7, 55.0, 1], [17.1, 48.2, 1], [18.7, 32.8, 2], [18.8, 63.8, 1], [19.1, 50.2, 1], [19.3, 104.7, 1], [23.7, 40.9, 2], [28.3, 41.1, 2], [29.5, 16.1, 6], [37.5, 73.3, 2], [58.8, 75.2, 2], [61.1, 75.1, 2], [62.8, 76.1, 2], [92.6, 41.6, 1], [95.1, 41.7, 1], [306.9, 435.9, 4], [561.0, 794.4, 2]], "BEB_cross_section_Å²": {"10 eV": 0.0597, "12 eV": 0.208, "15 eV": 1.45, "20 eV": 5.48, "30 eV": 11.4, "50 eV": 16.6, "70 eV": 17.9, "100 eV": 17.6, "200 eV": 14.2, "500 eV": 8.48, "1000 eV": 5.17}, "its_peak": {"eV": 79, "Å²": 17.9}, "BEB_rate_coefficient_for_Maxwellian_electrons_m³_per_s": {"kT = 2 eV": {"value": 2.4e-16, "with_the_methods'_highest_and_lowest_ionisation_energies": [2.4e-16, 3.6e-16]}, "kT = 3 eV": {"value": 2.4e-15, "with_the_methods'_highest_and_lowest_ionisation_energies": [2.4e-15, 2.9e-15]}, "kT = 5 eV": {"value": 1.9e-14, "with_the_methods'_highest_and_lowest_ionisation_energies": [1.9e-14, 2e-14]}, "kT = 10 eV": {"value": 1.1e-13, "with_the_methods'_highest_and_lowest_ionisation_energies": [1.1e-13, 1.2e-13]}}, "on_G₀W₀'s_levels": {"G₀W₀_levels_[binding_eV,kinetic_eV,electrons,make-up]": [[9.4, 93.1, 1, "52% Cl 3p, 40% V 3d"], [11.4, 25.6, 2, "98% Cl 3p"], [11.4, 33.8, 1, "74% Cl 3p, 20% O 2p"], [11.5, 30.2, 1, "84% Cl 3p"], [11.7, 32.1, 2, "81% Cl 3p"], [12.3, 33.9, 3, "57% Cl 3p"], [12.4, 25.9, 1, "86% Cl 3p"], [12.4, 37.3, 1, "32% Cl 3p, 22% O 2p"], [12.8, 30.6, 3, "69% Cl 3p"], [12.9, 37.3, 2, "69% Cl 3p"], [13.1, 41.5, 2, "68% Cl 3p, 20% V 3d"], [13.3, 59.9, 1, "42% V 3d, 38% Cl 3p"], [13.4, 44.5, 1, "55% Cl 3p, 20% V 3d"], [13.6, 29.7, 2, "82% Cl 3p"], [14.3, 39.0, 3, "40% C 2p, 26% H 1s"], [14.5, 33.2, 1, "50% C 2p, 36% H 1s"], [15.3, 47.1, 1, "41% C 2p, 40% O 2p"], [15.3, 51.5, 1, "38% O 2p, 36% C 2p"], [17.1, 31.8, 2, "52% C 2p, 21% H 1s"], [17.1, 50.8, 2, "42% O 2p, 32% C 2p"], [21.2, 42.5, 2, "32% C 2s, 30% H 1s"], [24.8, 16.3, 6, "91% Cl 3s"], [24.8, 43.0, 2, "51% C 2s, 25% H 1s"], [31.4, 73.3, 2, "66% O 2s"], [50.5, 74.0, 2, "98% V 3p", "DFT's"], [52.1, 74.3, 4, "98% V 3p", "DFT's"], [79.2, 40.9, 2, "98% V 3s", "DFT's"], [280.9, 435.5, 4, "99% C 1s", "DFT's"], [524.7, 793.8, 2, "100% O 1s", "DFT's"]], "BEB_cross_section_Å²": {"10 eV": 0.0191, "12 eV": 0.235, "15 eV": 2.51, "20 eV": 7.27, "30 eV": 13.9, "50 eV": 19.5, "70 eV": 20.7, "100 eV": 20.3, "200 eV": 16.2, "500 eV": 9.59, "1000 eV": 5.83}, "its_peak": {"eV": 76, "Å²": 20.8}, "BEB_rate_coefficient_for_Maxwellian_electrons_m³_per_s": {"kT = 2 eV": 3.4e-16, "kT = 3 eV": 3.3e-15, "kT = 5 eV": 2.5e-14, "kT = 10 eV": 1.4e-13}, "agreement": "Its first level, at 9.44 eV, is 3% above ωB97M-V's vertical ionisation energy. Its peak is 16% above that on Hartree–Fock's levels, and its rate at kT = 3 eV is 40% above theirs."}, "in_ωB97M-V": {"dipole_moment_D": 3.44, "mean_polarisability_Å³": 16.6}, "atoms_in_ωB97X-D3(BJ)_Å": "V 0.000 0.000 0.000; Cl -1.893 -0.736 0.712; Cl -0.093 2.086 -0.452; Cl 1.437 -0.406 1.550; C 0.995 -2.896 -2.694; C 0.574 -2.465 -1.305; O 0.425 -1.036 -1.280; H 1.108 -3.982 -2.718; H 1.949 -2.440 -2.965; H 0.244 -2.607 -3.431; H 1.320 -2.734 -0.551; H -0.387 -2.901 -1.017", "notes_on_the_results": {"doubts": ["ωB97M-V is 0.72 eV from CCSD(T) for the vertical ionisation energy, so the main value is unsure.", "CCSD(T) is unsure, since its triples move it by 1.24 eV for the vertical ionisation energy."]}, "run_times": ["ωB97X-D3(BJ) relaxations of a neutral species, with its vibrations, and its single points in four functionals and with spin–orbit coupling, and its ions at that structure, its Hartree–Fock orbitals and its dipole in small fields, in PySCF (12 atoms): 2,390 s on 8 vCPUs (Intel Xeon).", "ωB97X-D3(BJ) single points of a neutral and its cation, with the neutral's Hartree–Fock orbitals and G0W0 levels, in PySCF (12 atoms): 297 s on 8 vCPUs (AMD EPYC)."]}